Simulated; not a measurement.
{"material": "amorphous InGaZnO₄", "defect": "Pb in place of Ga", "method": "These results are calculated by density functional theory, in the hybrid HSE06 unless a key names another functional. The film is modelled by 6 periodic cells, with no surface, which were chosen from 8 for a low energy and a wide gap. First the learned potential PET-MAD-S 1.6 quenched them from the melt at about 60 K/ps, with springs to keep hot anions from pairing. r²SCAN then aged each by keeping whichever of over 100 local disturbances lowered it, and r²SCAN+rVV10 relaxed it to zero stress. Plain r²SCAN then relaxed its atoms once more. Each site is a random Ga atom of a cell. The film only relaxes about the defect, and isn't melted or annealed with it, so an impurity that was there during growth may be bonded otherwise. Our plane-wave PAW DFT code relaxed each charge at fixed volume and spin, first in r²SCAN (500 eV) from distorted starts and from the neighbouring charges' structures, and then in HSE06 (450 eV) from the best of those, at the k-point (¼, ¼, ¼), with Γ too for the band edges. Spin–orbit coupling and zero-point motion are left out. Charged cells have Kumagai and Oba's correction, and vertical levels that of Gake et al., both in our own code, with the film's dielectric constants from perturbation theory in r²SCAN, at Γ in one to three of its cells.", "known_error": "In our tests, mostly on vacancies, H and main-group guests in oxides and nitrides, a site's thermodynamic level in HSE06 moved by 0.05 eV in VASP at the same structures (root mean square), by 0.2 in a cell four times as large, and by 0.2 with 60% more starts, which moved a mean of six sites by 0.1. Most hardly moved, and a few by 1 eV or more. Those starts moved HSE06's vertical levels by 0.4 eV, and formation energies in both HSE06 and r²SCAN by 0.2, apart from two sites in Si₃N₄. Where we compared them, HSE06's gaps of such cells lay from about 1.5 eV under measured ones (SiO₂ and AlN) to about 1 over (Nb₂O₅), so whether a level near an edge is in a real film's gap isn't settled.", "check_against_measurements": "In HSE06, eleven vertical levels in amorphous oxides were 0.9 eV from measured absorption, photoemission and detrapping energies (root mean square), which misses our bar of 0.6, though an absorption also has the attraction that these leave out. The error in a change was 1.2 eV, against 2.1 for predicting none. HSE06's thermodynamic levels in two silicate glasses failed against redox potentials in melts: under 80% of pairs were in order, and changes were worse than predicting none. A melt compensates each charge and these cells don't, and the errors follow the defect's charge, by about 1 eV for each unit.", "definitions": "A level is the Fermi level at which two relaxed charges are equal in energy, whatever barrier lies between them. A vertical level keeps the atoms of its first charge, and has no attraction between electron and hole. Each method's edges are its own highest filled and lowest empty levels of the same cell with nothing added. They can be tail states, and they and the film's own traps can lie on the miscoordinated atoms that a fast quench leaves. U is the level at which a charge gains an electron less that at which it loses one. It is given only at sites where every carrier is on or beside the defect, and the spin on the Pb changes in both steps with no bond between anions made or broken, so its mean needn't be the difference of the mean levels. A carrier counts as spread if under about half of it lies in a sphere of 15 atoms' volume. So small a cell can't hold a shallow, hydrogen-like state. A state with no unpaired electron is spin-restricted. Each method has its own state of each charge, which is the lowest that it found, except that one with a spread carrier has to be 0.7 eV lower to count, and one with a carrier trapped elsewhere 0.5 eV. Charges that weren't tried can be lower, as the film itself can trap further carriers. A bond is any contact within 0.45 Å of the covalent radii's sum that no third atom bridges at over 80°. Formation energies have the Fermi level at the method's own valence edge, and exchange atoms with fcc Pb and α-Ga. They leave out what the glass itself gained, where undoing the defect shows a gain. If the Pb held all the change, its formal valence would be the charge plus 3. An atom's spin or share is that in its Voronoi cell.", "charges_tried": ["+1", "0", "−1"], "site": "2 of 6", "place_angstrom": [8.39, 5.13, 3.94], "bonds_of_the_Ga_that_was_there_in_r2scan": "O at 1.83, O at 1.86, O at 1.88, O at 1.95, O at 2.25 Å", "the_host_cells_atoms_by_number_of_bonds_in_r2scan": {"Ga": {"4": 6, "5": 8, "6": 1}, "In": {"5": 10, "6": 5}, "O": {"3": 24, "4": 36}, "Zn": {"4": 9, "5": 6}}, "structure_before_relaxing_made_from_the_r2scan_host": {"lattice_angstrom": [[10.762, 0.066, 0.097], [0.063, 10.805, 0.177], [0.095, 0.18, 10.939]], "positions_angstrom": {"Ga1": [2.59, 1.94, 9.95], "Ga2": [9.46, 5.18, 1.3], "Ga3": [1.26, 4.55, 8.1], "Ga4": [6.29, 9.72, 11.12], "Ga5": [4.01, 0.73, 1.12], "Ga6": [6.74, 2.55, 2.58], "Ga7": [10.68, 6.8, 5.81], "Ga8": [8.2, 8.57, 4.91], "Ga9": [0.87, 7.82, 10.65], "Ga10": [3.27, 10.95, 4.59], "Ga11": [10.82, 9.31, 8.26], "Ga12": [5.03, 8.96, 6.16], "Ga13": [10.84, 10.17, 5.41], "Ga14": [7.65, 3.0, 7.92], "In15": [9.28, 6.02, 9.02], "In16": [0.11, 2.49, 3.29], "In17": [4.53, 4.32, 8.61], "In18": [1.58, 4.73, 0.12], "In19": [3.79, 6.86, 1.08], "In20": [5.02, 1.25, 7.4], "In21": [2.47, 7.81, 7.76], "In22": [6.45, 4.66, 0.59], "In23": [7.12, 6.26, 6.6], "In24": [5.58, 7.35, 9.18], "In25": [9.94, 1.98, 0.24], "In26": [10.5, 1.49, 8.12], "In27": [7.66, 9.73, 8.04], "In28": [9.11, 10.71, 2.88], "In29": [1.54, -0.77, 1.87], "O30": [0.79, 1.58, 9.8], "O31": [6.65, 2.2, 6.33], "O32": [8.01, 4.81, 7.81], "O33": [10.56, 5.55, 7.14], "O34": [3.7, 5.92, 4.23], "O35": [1.93, 3.27, 3.97], "O36": [2.5, 5.78, 7.56], "O37": [8.74, 2.41, 9.47], "O38": [5.19, 3.3, 3.35], "O39": [0.21, 6.23, 1.0], "O40": [3.24, 0.99, 2.78], "O41": [0.17, 4.73, 9.59], "O42": [0.91, 6.65, 4.17], "O43": [9.47, 10.35, 9.03], "O44": [1.7, 10.01, 4.28], "O45": [2.45, 6.85, 10.43], "O46": [6.78, 5.02, 4.88], "O47": [5.78, 6.3, 1.88], "O48": [5.98, 2.78, 8.81], "O49": [10.55, 3.63, 1.44], "O50": [3.52, 1.16, 5.84], "O51": [9.92, 0.97, 4.46], "O52": [4.34, 8.73, 8.19], "O53": [4.11, 3.74, 6.53], "O54": [4.89, 8.53, 10.82], "O55": [5.25, 6.01, 7.52], "O56": [10.02, 9.07, 4.0], "O57": [6.51, 7.97, 5.59], "O58": [0.98, 3.03, 7.03], "O59": [4.65, 9.75, 4.46], "O60": [8.87, 6.41, 2.65], "O61": [7.66, 8.47, 0.38], "O62": [3.41, 2.37, 0.53], "O63": [7.3, 1.08, 3.52], "O64": [8.87, 6.82, 5.34], "O65": [8.54, 0.46, 0.73], "O66": [9.07, 2.29, 6.86], "O67": [7.85, 4.05, 2.41], "O68": [2.81, 10.54, 0.41], "O69": [7.53, 7.61, 8.38], "O70": [5.66, 10.69, 1.51], "O71": [9.84, 4.11, 4.41], "O72": [6.04, 10.35, 6.89], "O73": [6.3, 2.59, 0.79], "O74": [10.92, 0.94, 1.97], "O75": [0.5, 8.24, 6.59], "O76": [1.64, 9.1, 9.21], "O77": [10.29, 7.79, 9.43], "O78": [2.63, 3.78, 9.35], "O79": [3.59, 0.92, 8.82], "O80": [8.37, 5.52, 10.86], "O81": [0.57, 10.71, 7.01], "O82": [2.87, 4.91, 1.76], "O83": [3.44, 7.96, 5.93], "O84": [5.09, 5.59, 10.27], "O85": [6.61, 10.75, 9.64], "O86": [8.71, 9.92, 6.14], "O87": [10.83, 8.96, 1.07], "O88": [7.55, 9.1, 3.23], "O89": [2.63, 8.15, 2.28], "Zn90": [9.31, 9.74, 10.92], "Zn91": [3.38, 3.04, 2.48], "Zn92": [2.5, 2.79, 5.85], "Zn93": [7.36, 7.53, 2.01], "Zn94": [2.01, 5.19, 3.55], "Zn95": [7.1, 1.61, 10.35], "Zn96": [2.75, 7.88, 4.16], "Zn97": [6.07, 10.35, 3.41], "Zn98": [5.56, 3.35, 5.28], "Zn99": [5.35, 5.39, 3.52], "Zn100": [10.04, 3.86, 6.28], "Zn101": [10.63, 7.55, 2.73], "Zn102": [8.13, 1.13, 5.47], "Zn103": [3.49, 9.87, 9.66], "Zn104": [3.84, 5.79, 6.11], "Pb105": [8.39, 5.13, 3.94]}}, "gap_in_hse06_ev": 2.61, "gap_in_r2scan_ev": 1.39, "levels": [{"charges": "+1/0", "above_valence_edge_in_hse06_ev": 2.14, "below_conduction_edge_in_hse06_ev": 0.47, "above_valence_edge_in_r2scan_ev": 1.13}, {"charges": "0/−1", "above_valence_edge_in_hse06_ev": 1.72, "below_conduction_edge_in_hse06_ev": 0.89, "above_valence_edge_in_r2scan_ev": 0.86}, {"charges": "+1/−1", "above_valence_edge_in_hse06_ev": 1.93, "below_conduction_edge_in_hse06_ev": 0.68, "above_valence_edge_in_r2scan_ev": 0.99}], "vertical_levels": [{"from_charge": "0", "to_charge": "+1", "above_valence_edge_in_hse06_ev": 0.76, "below_conduction_edge_in_hse06_ev": 1.86}, {"from_charge": "0", "to_charge": "−1", "above_valence_edge_in_hse06_ev": 2.81, "below_conduction_edge_in_hse06_ev": -0.2, "notes_on_hse06": ["Here it lies within the conduction band."]}, {"from_charge": "−1", "to_charge": "0", "above_valence_edge_in_hse06_ev": 0.59, "below_conduction_edge_in_hse06_ev": 2.03}], "u_by_charge_in_hse06_ev": {"0": -0.42}, "states_in_hse06": [{"charge": "+1", "unpaired_electrons": 0, "lowest_of_the_charges_tried_at_fermi_levels": "below 1.93 eV", "formation_energy_in_r2scan_ev": 2.81, "correction_included_in_hse06_ev": 0.24, "bonds_of_the_added_Pb": "O at 2.03, O at 2.05, O at 2.08, O at 2.10, O at 2.23 Å", "unpaired_electrons_tried_in_either_method": [0], "starts": {"HSE06": 1, "r²SCAN": 13}, "largest_force_ev_per_angstrom": 0.037, "relaxed_positions_of_atoms_that_moved_over_0.15_angstrom": {"Ga1": [2.54, 2.12, 9.81], "Ga12": [5.11, 8.94, 5.87], "In16": [0.23, 2.39, 3.25], "In20": [5.1, 1.05, 7.57], "In23": [6.97, 6.29, 6.71], "In24": [5.46, 7.36, 9.29], "O31": [6.63, 2.06, 6.39], "O32": [7.8, 4.82, 7.92], "O33": [10.39, 5.45, 7.17], "O36": [2.16, 5.93, 7.26], "O46": [6.61, 4.94, 5.07], "O50": [3.78, 1.26, 5.72], "O52": [4.2, 8.77, 8.5], "O54": [5.05, 8.39, 11.07], "O55": [5.07, 6.1, 7.59], "O57": [6.54, 7.88, 5.44], "O59": [4.68, 9.77, 4.27], "O68": [2.86, 10.39, 0.49], "O70": [5.68, 10.81, 1.38], "O71": [10.06, 4.05, 4.41], "O72": [5.96, 10.16, 6.91], "O78": [2.67, 3.94, 9.27], "O79": [3.45, 0.99, 8.74], "O83": [3.47, 8.14, 5.96], "O89": [2.46, 8.07, 2.37], "Zn97": [6.12, 10.35, 3.23], "Zn98": [5.3, 2.95, 5.32], "Zn99": [5.27, 5.29, 3.61], "Zn100": [10.17, 3.73, 6.27], "Zn103": [3.25, 9.98, 9.65]}}, {"charge": "0", "unpaired_electrons": 1, "carriers": "on or beside the defect", "formation_energy_in_r2scan_ev": 3.93, "bonds_of_the_added_Pb": "O at 2.15, O at 2.16, O at 2.19, O at 2.21, O at 2.45 Å", "atoms_with_most_spin": [{"atom": "Pb105", "spin": 0.25}, {"atom": "O46", "spin": 0.23, "from_the_added_atom_angstrom": 2.2, "bonds": "Zn at 1.98, Zn at 2.03, In at 2.16, Pb at 2.21 Å"}, {"atom": "O71", "spin": 0.21, "from_the_added_atom_angstrom": 2.1, "bonds": "Zn at 1.91, In at 2.10, Pb at 2.15 Å"}], "unpaired_electrons_tried_in_either_method": [1], "starts": {"HSE06": 1, "r²SCAN": 13}, "largest_force_ev_per_angstrom": 0.029, "relaxed_positions_of_atoms_that_moved_over_0.15_angstrom": {"In16": [0.33, 2.34, 3.2], "In23": [7.04, 6.36, 6.71], "O35": [2.07, 3.18, 3.97], "O36": [2.37, 5.85, 7.44], "O46": [6.39, 5.11, 5.08], "O64": [8.86, 6.95, 5.5], "O67": [7.91, 3.92, 2.29], "O71": [10.36, 4.1, 4.3], "Zn100": [10.28, 3.76, 6.17], "Pb105": [8.39, 4.95, 4.17]}}, {"charge": "−1", "unpaired_electrons": 0, "carriers": "on or beside the defect", "lowest_of_the_charges_tried_at_fermi_levels": "above 1.93 eV", "formation_energy_in_r2scan_ev": 4.79, "correction_included_in_hse06_ev": -0.07, "bonds_of_the_added_Pb": "O at 2.23, O at 2.28, O at 2.31, O at 2.48 Å", "unpaired_electrons_tried_in_either_method": [0, 2], "starts": {"HSE06": 1, "r²SCAN": 19}, "largest_force_ev_per_angstrom": 0.035, "relaxed_positions_of_atoms_that_moved_over_0.15_angstrom": {"Ga8": [8.19, 8.71, 4.97], "Ga13": [10.87, 10.37, 5.28], "In16": [0.39, 2.35, 3.11], "In23": [7.09, 6.41, 6.7], "In29": [1.47, -0.95, 1.82], "O34": [3.45, 5.74, 4.31], "O35": [2.18, 2.99, 3.94], "O38": [5.36, 3.45, 3.34], "O40": [3.92, 1.11, 2.91], "O44": [1.71, 10.29, 4.12], "O46": [6.14, 5.35, 5.16], "O49": [10.63, 3.54, 1.31], "O50": [3.43, 0.96, 5.97], "O51": [9.92, 1.1, 4.34], "O53": [4.17, 3.49, 6.71], "O57": [6.55, 8.16, 5.75], "O62": [3.16, 2.28, 0.65], "O64": [8.89, 7.06, 5.54], "O66": [9.17, 2.46, 6.74], "O67": [7.98, 3.87, 2.19], "O68": [2.83, 10.43, 0.52], "O71": [10.6, 4.2, 4.15], "O72": [5.96, 10.47, 6.96], "O73": [6.15, 2.61, 0.73], "O74": [10.94, 0.83, 1.86], "O75": [0.65, 8.18, 6.71], "O79": [3.71, 0.96, 8.98], "O86": [8.66, 10.11, 6.13], "Zn91": [3.56, 3.11, 2.5], "Zn94": [1.75, 5.02, 3.62], "Zn96": [2.75, 7.68, 4.19], "Zn99": [5.15, 5.5, 3.51], "Zn100": [10.4, 3.78, 6.03], "Zn104": [4.0, 5.82, 6.13], "Pb105": [8.38, 4.82, 4.23]}}]}